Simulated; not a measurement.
{"formula": "Ba4Si3Br2", "space_group": "P2_1/c", "property": "band gap", "method": {"name": "HSE06, without phonons or spin–orbit coupling, but for the values that name the coupling", "program": "dft", "known_error": "In our tests on 27 semiconductors to which it gave under 1 eV, HSE06 missed the measured gap by 0.2 eV on average."}, "notes": ["HSE06's band edges were sought on its k-mesh, at points where the ground state's bands lie at or near their edges, and where its own levels pointed to a narrower gap. So a place that symmetry doesn't fix is usually taken from those bands, and is only rough.", "Coordinates of k are in the reciprocal axes of the conventional cell."], "structure": {"cell": {"a": 15.03, "b": 8.83, "c": 8.817, "beta": 101.93}, "sites": [["Ba", "4e", 0.044, 0.2114, 0.0215], ["Ba", "4e", 0.1478, 0.558, 0.8734], ["Ba", "4e", 0.332, 0.6634, 0.2654], ["Ba", "4e", 0.3504, 0.1768, 0.1195], ["Si", "4e", 0.0884, 0.5631, 0.2409], ["Si", "4e", 0.1868, 0.5678, 0.4933], ["Si", "4e", 0.1999, 0.1321, 0.8042], ["Br", "4e", 0.3676, 0.9939, 0.4488], ["Br", "4e", 0.4925, 0.6394, 0.6335]], "relaxed_in": "r²SCAN+rVV10", "starting_structure": "a measured one from the Crystallography Open Database"}, "values": {"band_gap_eV": 0.7, "gap_type": "indirect", "valence_top_at": "near k = (0.56, 0, −0.33)", "conduction_bottom_at": "near k = (0.17, 0.33, 0.42)", "least_direct_gap_eV": 0.74, "least_direct_gap_at": "near k = (0.37, 0.06, 0.37)", "band_gap_with_spin_orbit_eV": 0.7}, "ground_state": {"method": "r²SCAN+rVV10", "program": "dft", "energy_above_hull_meV_per_atom": 0, "band_gap_eV": 0.44, "magnetic_order": "none"}, "notes_on_the_results": {"notes": ["At their nearest, the two edges' k-points lie 0.27 Å⁻¹ apart.", "Spin–orbit coupling doesn't change the gap in r²SCAN on this structure, and so is taken not to change HSE06's."]}, "run_times": {"this_property": ["HSE06 single point with band energies (36 atoms, 4 k-points, bands at 10 k-points): 84 s on 32 vCPUs (AMD EPYC).", "r²SCAN single point, 2 runs (36 atoms): 10 s (12 k-points) and 18 s (36 k-points) on 16 vCPUs (AMD EPYC).", "r²SCAN single point with band energies, 3 runs (36 atoms, 24 k-points): from 19 s (bands at 15 k-points) to 57 s (bands at 75 k-points) on 16 vCPUs (AMD EPYC), summing to 1.9 min.", "r²SCAN+SOC single point with band energies (36 atoms, 18 k-points, with a search for the band edges over many further k-points): 92 s on 16 vCPUs (AMD EPYC).", "Together these used 1.8 vCPU-hours.", "Of these, the runs added for a study of the band edges with spin–orbit coupling (methods run: r²SCAN, r²SCAN+SOC) used 63 vCPU-minutes.", "A calculation may also rest on runs that weren't added for it."]}}